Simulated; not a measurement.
{"series": "Ions by the loss of Br from SnBr2Iₙ, in the gas", "what_changes": "the number of I ligands, n", "about": "These values are gathered from the members' own records, and the series may have further members that aren't given here. A pair of members is compared in the methods that have both. The methods disagree on it if two put it in opposite orders, each by more than any stated margin, and it's otherwise too close to tell if one is within that margin. Signs are counted likewise. A percentage is null where the mean size is within the margin. Agreement between methods doesn't show that they're right.", "quantities": [{"quantity": "the threshold at 0 K of dissociative attachment, with the electron on what is lost, in eV", "methods_and_checks": ["A threshold is the least energy that an electron has to bring for the parts at rest, with no barrier or resonance calculated, and a negative one means that the step gives out energy. Single points in PySCF, in a triple-zeta basis with diffuse functions (quadruple zeta for CCSD(T)), on ωB97X-D3(BJ) structures, with a shared spin–orbit shift and, unless the value is vertical, zero-point energy. A member may never have been made. Each ion has the lowest form that any start reached. Other isomers weren't searched for, and may lie lower. Thresholds of attachment aren't checked against measurements."], "members": [{"member": "e⁻ + SnBr2 → SnBr + Br⁻", "ωB97M-V": 0.01, "PBE0-D3(BJ)": 0.1, "r²SCAN-D4": 0.09, "B2GP-PLYP-D3(BJ)": 0.13, "CCSD(T)": 0.03}, {"member": "e⁻ + SnBr2I → SnBrI + Br⁻", "ωB97M-V": -1.76, "PBE0-D3(BJ)": -1.64, "r²SCAN-D4": -1.61, "B2GP-PLYP-D3(BJ)": -1.76, "CCSD(T)": -1.8}], "agreement": {"margin": 0.05, "all methods": {"on_each_member's_sign": {"agree": 1, "disagree": 0, "too_close_to_tell": 1}, "on_each_pair's_order": {"agree": 1, "disagree": 0}}, "PBE0-D3(BJ) against ωB97M-V": {"on_each_member's_sign": {"agree": 1, "disagree": 0, "too_close_to_tell": 1}, "on_each_pair's_order": {"agree": 1, "disagree": 0}, "mean_difference": 0.105, "mean_absolute_difference_as_percent_of_the_mean_size": 11.9, "mean_absolute_difference_in_changes_between_members_as_percent_of_their_mean_size": 1.7}, "r²SCAN-D4 against ωB97M-V": {"on_each_member's_sign": {"agree": 1, "disagree": 0, "too_close_to_tell": 1}, "on_each_pair's_order": {"agree": 1, "disagree": 0}, "mean_difference": 0.115, "mean_absolute_difference_as_percent_of_the_mean_size": 13.0, "mean_absolute_difference_in_changes_between_members_as_percent_of_their_mean_size": 4.0}, "B2GP-PLYP-D3(BJ) against ωB97M-V": {"on_each_member's_sign": {"agree": 1, "disagree": 0, "too_close_to_tell": 1}, "on_each_pair's_order": {"agree": 1, "disagree": 0}, "mean_difference": 0.06, "mean_absolute_difference_as_percent_of_the_mean_size": 6.8, "mean_absolute_difference_in_changes_between_members_as_percent_of_their_mean_size": 6.8}, "CCSD(T) against ωB97M-V": {"on_each_member's_sign": {"agree": 1, "disagree": 0, "too_close_to_tell": 1}, "on_each_pair's_order": {"agree": 1, "disagree": 0}, "mean_difference": -0.01, "mean_absolute_difference_as_percent_of_the_mean_size": 3.4, "mean_absolute_difference_in_changes_between_members_as_percent_of_their_mean_size": 3.4}}}, {"quantity": "the threshold at 0 K of dissociative ionisation, in eV", "methods_and_checks": ["A threshold is the least energy that an electron has to bring for the parts at rest, with no barrier or resonance calculated, and a negative one means that the step gives out energy. Single points in PySCF, in a triple-zeta basis with diffuse functions (quadruple zeta for CCSD(T)), on ωB97X-D3(BJ) structures, with a shared spin–orbit shift and, unless the value is vertical, zero-point energy. A member may never have been made. Each ion has the lowest form that any start reached. Other isomers weren't searched for, and may lie lower. The check that follows covers only the members that are marked as within it. On 16 measured thresholds of dissociative ionisation (of halomethanes, three hydrides and three carbonyls), ωB97M-V is off by a mean of 0.25 eV (2.1%), which passes the limit of 3% that was set beforehand, as do its trends."], "members": [{"member": "e⁻ + SnBr2 → SnBr⁺ + Br + 2 e⁻", "ωB97M-V": 10.34, "PBE0-D3(BJ)": 10.48, "r²SCAN-D4": 10.58, "B2GP-PLYP-D3(BJ)": 10.41, "CCSD(T)": 10.39}, {"member": "e⁻ + SnBr2I → SnBrI⁺ + Br + 2 e⁻", "ωB97M-V": 10.51, "PBE0-D3(BJ)": 10.57, "r²SCAN-D4": 10.68, "B2GP-PLYP-D3(BJ)": 10.47, "CCSD(T)": 10.54}], "agreement": {"margin": 0.05, "all methods": {"on_each_member's_sign": {"agree": 2, "disagree": 0}, "on_each_pair's_order": {"agree": 1, "disagree": 0}}, "PBE0-D3(BJ) against ωB97M-V": {"on_each_member's_sign": {"agree": 2, "disagree": 0}, "on_each_pair's_order": {"agree": 1, "disagree": 0}, "mean_difference": 0.1, "mean_absolute_difference_as_percent_of_the_mean_size": 1.0, "mean_absolute_difference_in_changes_between_members_as_percent_of_their_mean_size": 47.1}, "r²SCAN-D4 against ωB97M-V": {"on_each_member's_sign": {"agree": 2, "disagree": 0}, "on_each_pair's_order": {"agree": 1, "disagree": 0}, "mean_difference": 0.205, "mean_absolute_difference_as_percent_of_the_mean_size": 2.0, "mean_absolute_difference_in_changes_between_members_as_percent_of_their_mean_size": 41.2}, "B2GP-PLYP-D3(BJ) against ωB97M-V": {"on_each_member's_sign": {"agree": 2, "disagree": 0}, "on_each_pair's_order": {"agree": 1, "disagree": 0}, "mean_difference": 0.015, "mean_absolute_difference_as_percent_of_the_mean_size": 0.5, "mean_absolute_difference_in_changes_between_members_as_percent_of_their_mean_size": 64.7}, "CCSD(T) against ωB97M-V": {"on_each_member's_sign": {"agree": 2, "disagree": 0}, "on_each_pair's_order": {"agree": 1, "disagree": 0}, "mean_difference": 0.04, "mean_absolute_difference_as_percent_of_the_mean_size": 0.4, "mean_absolute_difference_in_changes_between_members_as_percent_of_their_mean_size": 11.8}}}, {"quantity": "the threshold at 0 K of dissociative attachment, with the electron on what remains, in eV", "methods_and_checks": ["A threshold is the least energy that an electron has to bring for the parts at rest, with no barrier or resonance calculated, and a negative one means that the step gives out energy. Single points in PySCF, in a triple-zeta basis with diffuse functions (quadruple zeta for CCSD(T)), on ωB97X-D3(BJ) structures, with a shared spin–orbit shift and, unless the value is vertical, zero-point energy. A member may never have been made. Each ion has the lowest form that any start reached. Other isomers weren't searched for, and may lie lower. Thresholds of attachment aren't checked against measurements."], "members": [{"member": "e⁻ + SnBr2 → SnBr⁻ + Br", "ωB97M-V": 1.87, "PBE0-D3(BJ)": 1.93, "r²SCAN-D4": 1.92, "B2GP-PLYP-D3(BJ)": 2.0, "CCSD(T)": 1.86}, {"member": "e⁻ + SnBr2I → SnBrI⁻ + Br", "ωB97M-V": -0.37, "PBE0-D3(BJ)": -0.2, "r²SCAN-D4": -0.14, "B2GP-PLYP-D3(BJ)": -0.29, "CCSD(T)": -0.36}], "agreement": {"margin": 0.05, "all methods": {"on_each_member's_sign": {"agree": 2, "disagree": 0}, "on_each_pair's_order": {"agree": 1, "disagree": 0}}, "PBE0-D3(BJ) against ωB97M-V": {"on_each_member's_sign": {"agree": 2, "disagree": 0}, "on_each_pair's_order": {"agree": 1, "disagree": 0}, "mean_difference": 0.115, "mean_absolute_difference_as_percent_of_the_mean_size": 10.3, "mean_absolute_difference_in_changes_between_members_as_percent_of_their_mean_size": 4.9}, "r²SCAN-D4 against ωB97M-V": {"on_each_member's_sign": {"agree": 2, "disagree": 0}, "on_each_pair's_order": {"agree": 1, "disagree": 0}, "mean_difference": 0.14, "mean_absolute_difference_as_percent_of_the_mean_size": 12.5, "mean_absolute_difference_in_changes_between_members_as_percent_of_their_mean_size": 8.0}, "B2GP-PLYP-D3(BJ) against ωB97M-V": {"on_each_member's_sign": {"agree": 2, "disagree": 0}, "on_each_pair's_order": {"agree": 1, "disagree": 0}, "mean_difference": 0.105, "mean_absolute_difference_as_percent_of_the_mean_size": 9.4, "mean_absolute_difference_in_changes_between_members_as_percent_of_their_mean_size": 2.2}, "CCSD(T) against ωB97M-V": {"on_each_member's_sign": {"agree": 2, "disagree": 0}, "on_each_pair's_order": {"agree": 1, "disagree": 0}, "mean_difference": 0.0, "mean_absolute_difference_as_percent_of_the_mean_size": 0.9, "mean_absolute_difference_in_changes_between_members_as_percent_of_their_mean_size": 0.9}}}]}